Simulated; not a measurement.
{"formula": "BaCO3", "space_group": "R3m", "property": "elastic stiffness", "method": {"name": "r²SCAN, from the stresses under strains of about 1% with the atoms relaxed, at 0 K", "program": "dft", "known_error": "In our tests of r²SCAN on semiconductors and insulators without moments, the bulk modulus was typically 6% from the measured one (167 crystals), and the shear modulus 4%, mostly too high (57)."}, "notes": ["The constants are the independent ones, in Voigt's notation, with x along a and y in the plane of a and b.", "The first three moduli are a polycrystal's, as Hill's means of Reuss's and Voigt's bounds, and they give the sound speeds and the Debye temperature. The hydrostatic bulk modulus is a single crystal's, in the limit of zero pressure. The minimum conductivity is Cahill's estimate of what vibrations alone would carry in the same solid fully disordered, at high temperature, and isn't the crystal's.", "An elastically stable crystal can still have unstable vibrations.", "The remaining notes are on the crystal's structure and ground state.", "A real form can lie above another if it is made at high pressure or temperature. DFT can also misrank two forms, as r²SCAN puts rutile above anatase, and hcp Co above bcc.", "The gap in r²SCAN is typically 20 to 30% too narrow, by our tests."], "caution": "Some of these results are doubtful; see the notes after them.", "values": {"bulk_modulus_GPa": 46.7, "shear_modulus_GPa": 23.2, "young_modulus_GPa": 59.8, "poisson_ratio": 0.29, "elastically_stable": true, "elastic_constants_GPa": {"C11": 124, "C12": 44.6, "C13": 35.8, "C33": 36.0, "C44": 20.0, "C14": -6.5}, "density_g_per_cm3": 4.38, "hydrostatic_bulk_modulus_GPa": 36.0, "bulk_modulus_bounds_GPa": [36.0, 57.3], "shear_modulus_bounds_GPa": [19.4, 27.0], "universal_anisotropy_index": 2.5, "bulk_over_shear_modulus": 2.01, "young_moduli_along_x_y_z_GPa": [84.4, 84.4, 20.8], "linear_compressibilities_along_x_y_z_per_TPa": [0.06, 0.06, 27.7], "longitudinal_sound_speed_km_per_s": 4.21, "transverse_sound_speed_km_per_s": 2.3, "mean_sound_speed_km_per_s": 2.57, "debye_temperature_K": 310, "minimum_lattice_thermal_conductivity_W_per_m_K": 0.81}, "measured": ["Measured on BaCO3 (witherite, Pnma): bulk modulus 50 GPa (diamond-anvil direct volume measurement).", "Measured on BaCO3 (witherite, Pnma): bulk modulus 50 GPa (isothermal, pressure derivative assumed 4, DAC compression).", "Measured on BaCO3 (Pnma): bulk modulus 50.4 GPa (high-pressure X-ray diffraction).", "Measured on BaCO3 (witherite, Pnma): density 4.28 g/cm³ (approximate value).", "Measured on BaCO3 (witherite, Pnma): density 4.29 g/cm³ (specific gravity).", "Measured on BaCO3 (Pnma): density 4.3 g/cm³ (synthetic)."], "structure": {"cell": {"a": 5.359, "c": 9.034}, "sites": [["Ba", "3a", 0, 0, 0], ["C", "3a", 0, 0, 0.4413], ["O", "9b", 0.1388, 0.8612, 0.4384]], "relaxed_in": "r²SCAN", "starting_structure": "a calculated one from the Materials Project"}, "ground_state": {"method": "r²SCAN", "program": "dft", "energy_above_hull_meV_per_atom": 21, "magnetic_order": "none"}, "notes_on_the_results": {"notes": ["The crystal is so anisotropic that its polycrystal's moduli are only a rough guide.", "The remaining notes are on the crystal's structure and ground state.", "The crystal lies 21 meV per atom above another structure of this formula, a measured one (COD 9013804) in space group Pnma."]}, "run_times": {"this_property": ["r²SCAN relaxation in a fixed cell for the elastic constants, 4 runs (5 atoms, 7×7×7 k-mesh, 5 steps): 19 to 20 s each on 4 vCPUs (Intel Xeon), summing to 79 s."]}}